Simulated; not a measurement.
{"material": "LaScO₃/Sr₀.₅Pb₀.₅Zr₀.₂₅Hf₀.₇₅O₃ on LaScO₃(001)", "family": "junctions of perovskite oxides", "design": {"substrate": "LaScO3", "face": "001", "first": "LaScO3", "second": "Sr0.5Pb0.5Zr0.25Hf0.75O3"}, "junction": "LaScO₃/Sr₀.₅Pb₀.₅Zr₀.₂₅Hf₀.₇₅O₃ on LaScO₃(001)", "structure": "perovskite", "substrate": "LaScO₃", "face": "(001)", "method": {"program": "dft", "version": "0.2.0 for most permittivities and relaxations of superlattices", "settings": "PAW at 520 eV. Each layer is relaxed in r²SCAN as a strained bulk crystal. Its band edges are those of a dielectric-dependent hybrid, which is PBE0 with its share of exact exchange set once to the inverse of the layer's electronic permittivity in r²SCAN. r²SCAN adds the shifts from a finer k-mesh and from spin–orbit coupling. The potentials at the atoms of an r²SCAN superlattice line up the two layers, whose middles are held while the interfaces relax, and the barriers are the mean of its two interfaces'."}, "check_against_measurements": {"summary": "The barrier for holes was compared with five measured junctions (Schafranek et al., 2011; Treske et al., 2015; Baniecki et al., 2017; Kim et al., 2019; Hoffmann et al., 2026), which are too few for a verdict. Two of the five are photoemission values that their authors think 0.3 and 0.4 eV too small, and two more junctions were left out since laboratories disagree. Its mean error was 0.58 eV in a value, more than the measured values' mean size of 0.34 eV, and 0.43 eV in a change between two junctions, which beats predicting no change (0.73 eV) only through one of the five. Two barriers calculated as 1.1 eV were measured as 0.16 and 0.30 eV, and one calculated as −0.54 eV as 0.15 eV. HSE06, which hadn't been chosen beforehand, did better on the same five, with 0.37 eV in a value and 0.16 eV in a change. The barrier for electrons did worse than predicting no change, with a mean error of 1.2 eV on six junctions, whose values were derived from valence offsets and gaps, or from tunnelling fits that their authors call underestimates (Kim et al., 2017 and 2019; Cho et al., 2021). Alloys and the gaps are unchecked.", "properties": {"barrier for holes": {"bar": "missed, with too few cases, an error in a change of 0.43 eV, against a bar of 0.35 and 0.73 for predicting no change, and an error in a value of 0.58 eV, against a bar of 0.17", "least_change_taken_as_resolved": "0.75 eV"}}, "failed": {"barrier for electrons": "an error in a change of 0.83 eV, against a bar of 0.13 and 0.27 for predicting no change"}}, "warnings": "An alloy is one small ordered cell, the interfaces are undoped, and the atoms don't vibrate. Whether a layer could be grown, or would relax its strain, separate or take another structure, is untested. Each bulk layer keeps a centre of inversion, so a ferroelectric is calculated unpolarised. The superlattice's free planes can polarise. In five junctions with a titanate, barring their moves in the plane changed the r²SCAN line-up by up to 0.05 eV. Relaxed in the DFT code's r²SCAN, eleven alloys' lattice constants lay from 0.1% below to 0.8% above the interpolated ones, so an alloy's strains can be out by that much. Two B cations in equal amounts are in rock-salt order, whose gap may be far from a random alloy's. The layers share an AO plane at one interface and a BO₂ plane at the other, and the barriers are the mean of the two. Those planes leave no charge even where the cations' valences differ, so any electron gas is left out.", "definitions": "The barrier for electrons is the second layer's conduction edge less the first's, and that for holes is the first's valence edge less the second's. Of the four methods, the last is the result, and the only one that the check against measurements speaks of. The substrate only sets the lattice in the plane. Strain is positive under tension, against a lattice that in an alloy is interpolated linearly between calculated ones.", "barriers_from_the_first_layer_into_the_second_eV": {"r²SCAN": {"electrons": -0.299, "holes": -0.492}, "HSE06": {"electrons": -0.632, "holes": -0.749}, "dielectric-dependent hybrid": {"electrons": -0.634, "holes": -0.784}, "that hybrid with spin–orbit coupling": {"electrons": -1.116, "holes": -0.78}}, "calculated_alignment": "straddling (type I)", "layers": [{"material": "LaScO₃", "is_an_ordered_model_of_an_alloy": false, "strains_along_the_cell_vectors_in_the_plane_percent": [0.0, 0.0], "principal_strains_in_the_plane_percent": [0.0, 0.0], "strain_along_the_growth_percent": -0.12, "mean_bonds_A": {"Sc–O": 2.104}, "mean_B_O_B_angles_degrees": {"in the plane": 149.3, "across the plane": 147.5}, "electronic_permittivity_r2scan": 4.64, "share_of_exact_exchange": 0.216, "orbitals_of_the_edges_r2scan": {"valence": {"O 2p": 0.96, "La 5p": 0.011, "La 5d": 0.019, "La 4f": 0.006}, "conduction": {"O 2p": 0.022, "Sc 3d": 0.63, "La 5d": 0.099, "La 4f": 0.249}}, "gap_eV": {"r²SCAN": 4.437, "HSE06": 5.776, "dielectric-dependent hybrid": 6.172, "that hybrid with spin–orbit coupling": 6.168}, "structure_before_relaxing_A": {"symbols": ["O", "O", "O", "O", "O", "O", "O", "O", "O", "O", "O", "O", "Sc", "Sc", "Sc", "Sc", "La", "La", "La", "La"], "cell": [[5.733, 0.0, 0.0], [0.0, 5.733, 0.0], [0.0, 0.0, 8.107]], "positions": [[1.289925, 1.576575, -0.202692], [4.156425, 1.289925, 0.202692], [1.576575, 4.443075, -0.202692], [4.443075, 4.156425, 0.202692], [0.286626, 0.0, 2.02675], [2.579874, 2.8665, 2.02675], [1.289925, 1.576575, 4.256192], [4.156425, 1.289925, 3.850808], [1.576575, 4.443075, 4.256192], [4.443075, 4.156425, 3.850808], [-0.286626, 0.0, 6.08025], [3.153126, 2.8665, 6.08025], [0.0, 0.0, 0.0], [2.8665, 2.8665, 0.0], [0.0, 0.0, 4.0535], [2.8665, 2.8665, 4.0535], [2.8665, 0.0, 2.02675], [0.0, 2.8665, 2.02675], [2.8665, 0.0, 6.08025], [0.0, 2.8665, 6.08025]]}, "structure_after_relaxing_A": {"symbols": ["O", "O", "O", "O", "O", "O", "O", "O", "O", "O", "O", "O", "Sc", "Sc", "Sc", "Sc", "La", "La", "La", "La"], "cell": [[5.733, 0.0, 0.0], [0.0, 5.733, 0.0], [0.0, 0.0, 8.097501]], "positions": [[1.182107, 1.69116, 7.6738], [4.048607, 1.17534, 0.423701], [1.684393, 4.55766, 7.6738], [4.550893, 4.04184, 0.423701], [0.56364, 0.175148, 2.024375], [2.30286, 3.041648, 2.024375], [1.182107, 1.69116, 4.472452], [4.048607, 1.17534, 3.625049], [1.684393, 4.55766, 4.472452], [4.550893, 4.04184, 3.625049], [5.16936, -0.175148, 6.073126], [3.43014, 2.691352, 6.073126], [0.0, 0.0, -0.0], [2.8665, 2.8665, -0.0], [0.0, 0.0, 4.048751], [2.8665, 2.8665, 4.048751], [2.921745, -0.229547, 2.024375], [-0.055245, 2.636953, 2.024375], [2.811255, 0.229547, 6.073126], [0.055245, 3.096047, 6.073126]]}}, {"material": "Sr₀.₅Pb₀.₅Zr₀.₂₅Hf₀.₇₅O₃", "is_an_ordered_model_of_an_alloy": true, "strains_along_the_cell_vectors_in_the_plane_percent": [-1.24, -1.24], "principal_strains_in_the_plane_percent": [-1.24, -1.24], "strain_along_the_growth_percent": 1.0, "mean_bonds_A": {"Zr–O": 2.093, "Hf–O": 2.079}, "mean_B_O_B_angles_degrees": {"in the plane": 156.2, "across the plane": 160.3}, "electronic_permittivity_r2scan": 4.91, "share_of_exact_exchange": 0.204, "orbitals_of_the_edges_r2scan": {"valence": {"O 2p": 0.756, "Pb 6s": 0.236}, "conduction": {"O 2s": 0.01, "O 2p": 0.023, "Zr 4d": 0.322, "Hf 5d": 0.571, "Pb 6p": 0.071}}, "gap_eV": {"r²SCAN": 3.646, "HSE06": 4.395, "dielectric-dependent hybrid": 4.754, "that hybrid with spin–orbit coupling": 4.273}, "structure_before_relaxing_A": {"symbols": ["O", "O", "O", "O", "O", "O", "O", "O", "O", "O", "O", "O", "Zr", "Hf", "Hf", "Hf", "Sr", "Pb", "Sr", "Pb"], "cell": [[5.733, 0.0, 0.0], [0.0, 5.733, 0.0], [0.0, 0.0, 8.270703]], "positions": [[1.289925, 1.576575, -0.20678], [4.156425, 1.289925, 0.20678], [1.576575, 4.443075, -0.20678], [4.443075, 4.156425, 0.20678], [0.286632, 0.0, 2.067676], [2.579868, 2.8665, 2.067676], [1.289925, 1.576575, 4.342132], [4.156425, 1.289925, 3.928571], [1.576575, 4.443075, 4.342132], [4.443075, 4.156425, 3.928571], [-0.286632, 0.0, 6.203027], [3.153132, 2.8665, 6.203027], [0.0, 0.0, 0.0], [2.8665, 2.8665, 0.0], [0.0, 0.0, 4.135351], [2.8665, 2.8665, 4.135351], [2.8665, 0.0, 2.067676], [0.0, 2.8665, 2.067676], [2.8665, 0.0, 6.203027], [0.0, 2.8665, 6.203027]]}, "structure_after_relaxing_A": {"symbols": ["O", "O", "O", "O", "O", "O", "O", "O", "O", "O", "O", "O", "Zr", "Hf", "Hf", "Hf", "Sr", "Pb", "Sr", "Pb"], "cell": [[5.733, 0.0, 0.0], [0.0, 5.733, 0.0], [-0.000366, -0.004142, 8.291298]], "positions": [[1.21527, 1.659203, 7.975431], [4.026317, 1.172415, 0.216361], [1.706317, 4.556443, 8.074937], [4.517364, 4.069655, 0.315868], [0.353741, 0.085714, 2.082196], [2.511475, 2.897014, 2.073122], [1.235049, 1.63104, 4.459371], [4.055301, 1.189838, 3.927129], [1.677332, 4.53902, 4.364169], [4.497585, 4.097817, 3.831928], [5.378893, -0.089856, 6.209103], [3.221159, 2.831844, 6.218177], [0.0, -0.0, -0.0], [2.8665, 2.8665, -0.0], [-0.000183, -0.002071, 4.145649], [2.866317, 2.864429, 4.145649], [2.892465, -0.138316, 2.079167], [-0.006278, 2.770763, 2.079123], [2.840168, 0.134174, 6.212131], [0.005911, 2.958095, 6.212175]]}}], "superlattice": {"thicknesses_A": {"LaScO₃": 22.3, "Sr₀.₅Pb₀.₅Zr₀.₂₅Hf₀.₇₅O₃": 26.9}, "atoms_held": [1, 3, 6, 8, 11, 14, 17, 20, 23, 26, 29, 31, 34, 36, 39, 42, 45, 48, 51, 53, 56, 59, 63, 66, 70, 73, 76, 79, 82, 85, 89, 92, 95, 98, 102, 105, 108, 111, 115, 118], "structure_before_relaxing_A": {"symbols": ["O", "O", "O", "O", "O", "O", "O", "O", "O", "O", "O", "O", "O", "O", "O", "O", "O", "O", "O", "O", "O", "O", "O", "O", "O", "O", "O", "O", "O", "O", "O", "O", "O", "Sc", "Sc", "Sc", "Sc", "Sc", "Sc", "Sc", "Sc", "Sc", "Sc", "Sc", "La", "La", "La", "La", "La", "La", "La", "La", "La", "La", "La", "O", "O", "O", "O", "O", "O", "O", "O", "O", "O", "O", "O", "O", "O", "O", "O", "O", "O", "O", "O", "O", "O", "O", "O", "O", "O", "O", "O", "O", "O", "O", "O", "O", "O", "O", "O", "O", "O", "O", "Zr", "Zr", "Zr", "Hf", "Hf", "Hf", "Hf", "Hf", "Hf", "Hf", "Hf", "Hf", "Hf", "Sr", "Sr", "Sr", "Pb", "Pb", "Pb", "Sr", "Sr", "Sr", "Sr", "Pb", "Pb", "Pb"], "cell": [[5.733, 0.0, 0.0], [0.0, 5.733, 0.0], [-0.00119, -0.013462, 49.214846]], "positions": [[1.180917, 1.677699, 48.791145], [1.182107, 1.69116, 7.6738], [1.182107, 1.69116, 15.771301], [4.048607, 1.17534, 8.521202], [4.048607, 1.17534, 16.618703], [1.683203, 4.544198, 48.791145], [1.684393, 4.55766, 7.6738], [1.684393, 4.55766, 15.771301], [4.550893, 4.04184, 8.521202], [4.550893, 4.04184, 16.618703], [0.56364, 0.175148, 2.024375], [0.56364, 0.175148, 10.121876], [0.56364, 0.175148, 18.219377], [2.30286, 3.041648, 2.024375], [2.30286, 3.041648, 10.121876], [2.30286, 3.041648, 18.219377], [1.182107, 1.69116, 4.472452], [1.182107, 1.69116, 12.569953], [1.182107, 1.69116, 20.667454], [4.048607, 1.17534, 3.625049], [4.048607, 1.17534, 11.72255], [4.048607, 1.17534, 19.820051], [1.684393, 4.55766, 4.472452], [1.684393, 4.55766, 12.569953], [1.684393, 4.55766, 20.667454], [4.550893, 4.04184, 3.625049], [4.550893, 4.04184, 11.72255], [4.550893, 4.04184, 19.820051], [5.16936, 5.557852, 6.073126], [5.16936, 5.557852, 14.170627], [3.43014, 2.691352, 6.073126], [3.43014, 2.691352, 14.170627], [3.43014, 2.691352, 22.268128], [-0.0, -0.0, -0.0], [-0.0, -0.0, 8.097501], [-0.0, -0.0, 16.195002], [2.8665, 2.8665, 8.097501], [2.8665, 2.8665, 16.195002], [-0.0, -0.0, 4.048751], [-0.0, -0.0, 12.146252], [-0.0, -0.0, 20.243753], [2.8665, 2.8665, 4.048751], [2.8665, 2.8665, 12.146252], [2.8665, 2.8665, 20.243753], [2.921745, 5.503453, 2.024375], [2.921745, 5.503453, 10.121876], [2.921745, 5.503453, 18.219377], [5.677755, 2.636953, 2.024375], [5.677755, 2.636953, 10.121876], [5.677755, 2.636953, 18.219377], [2.811255, 0.229547, 6.073126], [2.811255, 0.229547, 14.170627], [0.055245, 3.096047, 6.073126], [0.055245, 3.096047, 14.170627], [0.055245, 3.096047, 22.268128], [1.215545, 1.66231, 24.025085], [1.215179, 1.658168, 32.316383], [1.214813, 1.654026, 40.607681], [4.026226, 1.17138, 24.557313], [4.02586, 1.167238, 32.848611], [4.025494, 1.163096, 41.139909], [4.026317, 1.172415, 0.216361], [1.706592, 4.55955, 24.124591], [1.706226, 4.555408, 32.415889], [1.70586, 4.551266, 40.707187], [4.517273, 4.06862, 24.65682], [4.516907, 4.064478, 32.948118], [4.516541, 4.060336, 41.239416], [4.517364, 4.069655, 0.315868], [0.35365, 0.084679, 26.423148], [0.353284, 0.080537, 34.714446], [0.352918, 0.076395, 43.005744], [2.511384, 2.895979, 26.414074], [2.511018, 2.891837, 34.705372], [2.510652, 2.887695, 42.99667], [1.234958, 1.630005, 28.800323], [1.234592, 1.625863, 37.091621], [1.234226, 1.621721, 45.382919], [4.05521, 1.188803, 28.268081], [4.054844, 1.184661, 36.559379], [4.054478, 1.180519, 44.850677], [1.677241, 4.537985, 28.705121], [1.676875, 4.533843, 36.996419], [1.676509, 4.529701, 45.287717], [4.497494, 4.096782, 28.17288], [4.497128, 4.09264, 36.464178], [4.496762, 4.088498, 44.755476], [5.379168, 5.646251, 22.258757], [5.378802, 5.642109, 30.550055], [5.378436, 5.637967, 38.841353], [5.37807, 5.633825, 47.132651], [3.221068, 2.830809, 30.559129], [3.220702, 2.826667, 38.850427], [3.220336, 2.822525, 47.141725], [-9.1e-05, -0.001035, 24.340952], [-0.000457, -0.005177, 32.63225], [-0.000823, -0.009319, 40.923548], [2.866409, 2.865465, 24.340952], [2.866043, 2.861323, 32.63225], [2.865677, 2.857181, 40.923548], [2.8665, 2.8665, -0.0], [-0.000274, -0.003106, 28.486601], [-0.00064, -0.007248, 36.777899], [-0.001006, -0.01139, 45.069197], [2.866226, 2.863394, 28.486601], [2.86586, 2.859252, 36.777899], [2.865494, 2.85511, 45.069197], [2.892374, 5.593649, 26.420119], [2.892008, 5.589507, 34.711417], [2.891642, 5.585365, 43.002715], [5.726631, 2.769728, 26.420075], [5.726265, 2.765586, 34.711373], [5.725899, 2.761444, 43.002671], [2.840443, 0.137281, 22.261785], [2.840077, 0.133139, 30.553083], [2.839711, 0.128997, 38.844381], [2.839345, 0.124855, 47.135679], [0.00582, 2.95706, 30.553127], [0.005454, 2.952918, 38.844425], [0.005088, 2.948776, 47.135723]]}, "structure_after_relaxing_A": {"symbols": ["O", "O", "O", "O", "O", "O", "O", "O", "O", "O", "O", "O", "O", "O", "O", "O", "O", "O", "O", "O", "O", "O", "O", "O", "O", "O", "O", "O", "O", "O", "O", "O", "O", "Sc", "Sc", "Sc", "Sc", "Sc", "Sc", "Sc", "Sc", "Sc", "Sc", "Sc", "La", "La", "La", "La", "La", "La", "La", "La", "La", "La", "La", "O", "O", "O", "O", "O", "O", "O", "O", "O", "O", "O", "O", "O", "O", "O", "O", "O", "O", "O", "O", "O", "O", "O", "O", "O", "O", "O", "O", "O", "O", "O", "O", "O", "O", "O", "O", "O", "O", "O", "Zr", "Zr", "Zr", "Hf", "Hf", "Hf", "Hf", "Hf", "Hf", "Hf", "Hf", "Hf", "Hf", "Sr", "Sr", "Sr", "Pb", "Pb", "Pb", "Sr", "Sr", "Sr", "Sr", "Pb", "Pb", "Pb"], "cell": [[5.733, 0.0, 0.0], [0.0, 5.733, 0.0], [-0.00119, -0.013462, 49.214846]], "positions": [[1.182976, 1.705581, 48.986358], [1.182107, 1.69116, 7.6738], [1.179904, 1.69218, 15.767093], [4.048607, 1.17534, 8.521202], [4.042722, 1.17125, 16.619227], [1.777697, 4.611635, 48.986617], [1.684393, 4.55766, 7.6738], [1.682778, 4.558142, 15.770902], [4.550893, 4.04184, 8.521202], [4.550201, 4.043313, 16.627468], [0.530101, 0.164463, 2.03254], [0.56364, 0.175148, 10.121876], [0.55582, 0.178087, 18.217028], [2.342406, 3.009024, 2.021204], [2.30286, 3.041648, 10.121876], [2.312509, 3.03031, 18.213822], [1.180931, 1.69785, 4.459305], [1.182107, 1.69116, 12.569953], [1.137915, 1.712655, 20.62362], [4.052907, 1.183679, 3.633499], [4.048607, 1.17534, 11.72255], [4.046498, 1.184503, 19.829997], [1.694357, 4.565722, 4.457607], [1.684393, 4.55766, 12.569953], [1.610395, 4.492612, 20.609872], [4.556057, 4.037428, 3.640028], [4.550893, 4.04184, 11.72255], [4.530232, 4.042832, 19.868502], [5.170251, 5.556936, 6.075588], [5.16936, 5.557852, 14.170627], [3.428943, 2.691208, 6.075587], [3.43014, 2.691352, 14.170627], [3.377065, 2.774113, 22.317666], [0.03087, -0.049505, -0.027065], [0.0, 0.0, 8.097501], [-0.003308, 0.003102, 16.196169], [2.8665, 2.8665, 8.097501], [2.866616, 2.865668, 16.197071], [-0.006764, -0.005322, 4.049631], [0.0, 0.0, 12.146252], [0.007998, 0.005034, 20.235781], [2.877987, 2.874099, 4.061867], [2.8665, 2.8665, 12.146252], [2.837422, 2.854432, 20.239002], [2.898158, 5.538171, 2.022413], [2.921745, 5.503453, 10.121876], [2.916822, 5.505082, 18.230666], [5.68282, 2.617898, 2.03464], [5.677755, 2.636953, 10.121876], [5.676903, 2.64634, 18.235749], [2.812251, 0.229239, 6.075797], [2.811255, 0.229547, 14.170627], [0.05579, 3.09412, 6.073791], [0.055245, 3.096047, 14.170627], [0.039776, 3.112806, 22.174284], [1.182212, 1.686319, 23.921273], [1.215179, 1.658168, 32.316383], [1.207152, 1.65978, 40.609351], [3.992028, 1.150036, 24.625972], [4.02586, 1.167238, 32.848611], [4.028852, 1.170316, 41.141699], [4.088065, 1.258014, 0.422157], [1.621682, 4.48606, 23.99857], [1.706226, 4.555408, 32.415889], [1.706955, 4.557228, 40.701356], [4.523395, 4.04803, 24.640051], [4.516907, 4.064478, 32.948118], [4.51012, 4.065523, 41.233806], [4.494597, 4.098097, 0.455893], [0.379783, -0.010214, 26.418071], [0.353284, 0.080537, 34.714446], [0.356662, 0.113471, 43.005222], [2.503818, 2.936242, 26.410248], [2.511018, 2.891837, 34.705372], [2.493772, 2.890663, 42.988377], [1.252432, 1.613923, 28.79747], [1.234592, 1.625863, 37.091621], [1.241799, 1.619898, 45.348126], [4.062558, 1.190897, 28.259129], [4.054844, 1.184661, 36.559379], [4.081878, 1.218792, 44.794785], [1.670882, 4.525857, 28.73025], [1.676875, 4.533843, 36.996419], [1.675106, 4.534592, 45.283896], [4.496014, 4.099906, 28.168217], [4.497128, 4.09264, 36.464178], [4.454011, 4.128638, 44.769219], [5.286516, 5.563906, 22.315289], [5.376053, 5.626193, 30.546925], [5.378436, 5.637967, 38.841353], [5.368873, 5.882318, 47.127392], [3.229194, 2.830609, 30.557813], [3.220702, 2.826667, 38.850427], [3.188357, 2.753905, 47.138948], [-0.022774, 0.045916, 24.333186], [-0.000457, -0.005177, 32.63225], [-0.002108, -0.018871, 40.925636], [2.870589, 2.86122, 24.322024], [2.866043, 2.861323, 32.63225], [2.863982, 2.859649, 40.922022], [2.851919, 2.884008, -0.035094], [0.006585, 0.010454, 28.483396], [-0.00064, -0.007248, 36.777899], [-0.006184, -0.04812, 45.079045], [2.861941, 2.860563, 28.485005], [2.86586, 2.859252, 36.777899], [2.866283, 2.85461, 45.04894], [2.896271, 5.580743, 26.450595], [2.892008, 5.589507, 34.711417], [2.888834, 5.586735, 42.996787], [5.70807, 2.874875, 26.419525], [5.726265, 2.765586, 34.711373], [5.723144, 2.694935, 43.005494], [2.818254, 0.180076, 22.211934], [2.841568, 0.133889, 30.559858], [2.839711, 0.128997, 38.844381], [2.840984, 0.102327, 47.101763], [0.004764, 2.977941, 30.557991], [0.005454, 2.952918, 38.844425], [0.018364, 2.672493, 47.144133]]}}, "run_times": ["r²SCAN relaxation of a strained layer in the DFT code, 4 runs (20 atoms): 45 to 207 s each on 16 vCPUs (Intel Xeon).", "r²SCAN bands and permittivity of a strained layer in the DFT code, 2 runs (20 atoms): 61 to 202 s each on 16 vCPUs (AMD EPYC, Intel Xeon).", "r²SCAN, HSE06, dielectric-dependent hybrid and spin–orbit levels of a strained layer in the DFT code, 2 runs (20 atoms): 133 to 270 s each on 16 vCPUs (AMD EPYC).", "r²SCAN relaxation of the superlattice (120 atoms): 363 s on 16 vCPUs (Intel Xeon)."]}